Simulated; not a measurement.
{"formula": "LiTa6O15", "space_group": "Pmc2_1", "property": "plasma frequency and Fermi velocity", "method": {"name": "r²SCAN", "program": "The DFT code and BoltzTraP2 26.3.1", "known_error": "In our tests on 28 metals, its plasma frequencies missed the measured ones by 13% in the median and were mostly too high, most of all in the magnets Fe and FeSn, at 1.7 and 2.6 times the measured."}, "caution": "Some of these results are doubtful; see the notes after them.", "values": {"plasma_frequency_eV": null, "rms_fermi_velocity_1e5_m_per_s": null, "resistivity_times_mean_free_path_1e-16_ohm_m2": null}, "structure": {"cell": {"a": 3.861, "b": 8.984, "c": 16.851}, "sites": [["Li", "2a", 0, 0.1542, 0], ["Ta", "2b", 0.5, 0.0487, 0.1154], ["Ta", "2b", 0.5, 0.1843, 0.8047], ["Ta", "2b", 0.5, 0.1866, 0.422], ["Ta", "2b", 0.5, 0.3157, 0.6113], ["Ta", "2b", 0.5, 0.3967, 0.9923], ["Ta", "2b", 0.5, 0.3992, 0.2313], ["O", "2a", 0, 0.0525, 0.105], ["O", "2a", 0, 0.1776, 0.7988], ["O", "2a", 0, 0.1883, 0.4221], ["O", "2a", 0, 0.315, 0.6136], ["O", "2a", 0, 0.3769, 0.9984], ["O", "2b", 0.5, 0.0041, 0.8685], ["O", "2b", 0.5, 0.1278, 0.6865], ["O", "2b", 0.5, 0.1299, 0.5371], ["O", "2b", 0.5, 0.1807, 0.0234], ["O", "2b", 0.5, 0.1987, 0.1951], ["O", "2b", 0.5, 0.3353, 0.8845], ["O", "2b", 0.5, 0.3386, 0.3364], ["O", "2b", 0.5, 0.3861, 0.4933], ["O", "2b", 0.5, 0.3862, 0.7319], ["O", "2b", 0.5, 0.4526, 0.1142]], "relaxed_in": "r²SCAN", "starting_structure": "a calculated one from the Alexandria database"}, "ground_state": {"method": "r²SCAN", "program": "dft", "energy_above_hull_meV_per_atom": 91, "magnetic_order": "none"}, "notes_on_the_results": {"notes": ["BoltzTraP2 interpolated the bands from 180 irreducible k-points. The sums over the Fermi surface are at 300 K, without spin–orbit coupling. The plasma frequency is Drude's, unscreened. All electrons are taken to have one mean free path λ, which isn't calculated. Correlations that make electrons heavier are left out. The figures below failed a check, so they are only a guide, and aren't given as values.", "The plasma frequency is 2.97 eV along a, 0.01 along c and 0.01 along b, with a root mean square of 1.72. The root-mean-square velocity is 8.81 × 10⁵ m/s. On their own k-mesh, these sums have 0.019 states per eV and atom at the Fermi level.", "The resistivity times λ is 48.9 × 10⁻¹⁶ Ω m² along a, over 100000 along c and over 100000 along b, with a harmonic mean of 147. A product of over 999 isn't given as a value, since it is only rough, and the k-mesh's noise can make it far too low.", "With under 0.02 states per eV and atom at the Fermi level the sums are unsure, since the k-meshes may miss or misjudge such small pockets of carriers.", "A plasma frequency under 0.2 eV may be mostly the k-mesh's noise."]}, "run_times": {"this_property": ["r²SCAN single point with band energies, 5 runs (44 atoms, 80 k-points): from 71 s (bands at 38 k-points) to 3.6 min (bands at 320 k-points) on 16 vCPUs (AMD EPYC), summing to 12 min.", "BoltzTraP2, band interpolation and Boltzmann transport, 3 runs (44 atoms, 2 bands): from 2 s (38 irreducible k-points) to 3 s (180 irreducible k-points) on 4 vCPUs (AMD EPYC), summing to 7 s.", "Together these used 3.3 vCPU-hours."]}}